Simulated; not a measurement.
{"material": "amorphous Ta₀.₈Hf₀.₂O₂.₄ on GaN", "family": "amorphous insulators on GaN and silicon carbide", "design": {"channel": "GaN", "host": "Ta", "guest": "Hf", "share": 0.2, "nitrogen": 0}, "what": "one periodic stack of amorphous Ta₀.₈Hf₀.₂O₂.₄ and GaN(0001), with two interfaces", "formula": "Ga120Hf6Ta24H18N120O81", "method": "Quenched from the melt with the learned potential PET-MAD, and partly relaxed in r²SCAN with the channel's inner planes held. The barriers use this stack's line-up, HSE06 edges for the channel, and dielectric-dependent PBE0 edges for the vibrating glass. The channel is two mirrored halves, whose backs are capped with hydrogen and face each other across a gap.", "check_against_measurements": {"summary": "Barriers for holes were compared with 18 photoemission values from three groups, mostly of simple oxides on GaN. A change of insulator within one group's values was 0.63 eV off, against 1.03 eV for predicting no change, but among the metal oxides alone it was hardly better than predicting no change. Barriers for electrons failed the same check (1.6 eV off, no better than no change), and oxynitrides, the interface's own dipole and the other properties are unchecked.", "properties": {"barrier for holes": {"bar": "missed, with an error in a change of 0.63 eV, where 0.5 was allowed and predicting no change gives 1.03", "least_change_taken_as_resolved": "0.65 eV"}}, "failed": {"barrier for electrons": "an error in a change of 1.63 eV, against a bar of 0.50 and 1.60 for predicting no change"}}, "known_limit": "Against 12 measured cases on GaN and SiC, ten of this method's conduction edges were within about 0.8 eV, as often high as low. MgO's was about 3 eV too low, and that of an oxide of Al and Ti 1.5 eV too high. So a change in the barrier for electrons between insulators was no better than predicting none.", "caveats": ["By our own rule, a cell is partly crystallised if its cations' strongest Bragg peak is over half a perfect crystal's. Glassy ones have 0.15 to 0.4 of it, and some lie between.", "The hybrid's gaps of these glasses can miss those of real films by about 2 eV either way. Silica's is 9.9 eV against a measured 8.9 (Afanas'ev and Stesmans, 2000), and MgO's barriers on GaN are 2.3 eV for holes and 0.1 for electrons, against a measured 1.2 and 2.8 (Supardan and colleagues, 2019)."], "against_photoemission": "This very pair wasn't compared. In the check's Ta₂O₅ on GaN, the insulator's conduction edge over the channel's valence edge is 0.78 eV above one group's measured value, and the barrier for holes is 0.44 eV above one group's measured value. This design may miss by another amount.", "quench_ps": 13.8, "partly_crystallised": false, "strongest_bragg_peak_of_the_cations": 0.443, "barriers_ev": {"electrons": 1.215, "holes": 1.385}, "r2scan_gap_at_one_k_point_ev": 2.273, "largest_force_left_ev_angstrom": 0.062, "structure_from_learned_potential": {"lattice_angstrom": [[9.567, 5.524, 0.0], [-9.567, 5.524, 0.0], [0.0, 0.0, 47.114]], "sites_fractional": [["Ga", 0.994, 0.5049, 0.597], ["Ga", 0.1629, 0.8375, 0.5934], ["Ga", 0.9923, 0.999, 0.597], ["Ga", 0.1632, 0.3399, 0.5941], ["Ga", 0.3316, 0.6736, 0.5956], ["Ga", 0.3284, 0.1753, 0.5975], ["Ga", 0.4944, 0.504, 0.5948], ["Ga", 0.6608, 0.8371, 0.5931], ["Ga", 0.4944, 0.0026, 0.5948], ["Ga", 0.6597, 0.3377, 0.5948], ["Ga", 0.8264, 0.6701, 0.5963], ["Ga", 0.8309, 0.1724, 0.5939], ["N", 0.1609, 0.6681, 0.582], ["N", 0.3311, 0.0088, 0.5824], ["N", 0.1577, 0.1667, 0.5829], ["N", 0.3307, 0.5075, 0.5812], ["N", 0.4959, 0.8391, 0.5803], ["N", 0.4929, 0.3362, 0.5812], ["N", 0.6621, 0.6705, 0.5815], ["N", 0.8315, 0.0047, 0.5816], ["N", 0.6615, 0.1707, 0.582], ["N", 0.8286, 0.5046, 0.5822], ["N", 0.9938, 0.8344, 0.5823], ["N", 0.9956, 0.3398, 0.5822], ["Ga", 0.1658, 0.666, 0.5406], ["Ga", 0.3337, 0.0021, 0.5406], ["Ga", 0.1655, 0.166, 0.5411], ["Ga", 0.3337, 0.5016, 0.5402], ["Ga", 0.4991, 0.8338, 0.5397], ["Ga", 0.4986, 0.3332, 0.5404], ["Ga", 0.6662, 0.6666, 0.5403], ["Ga", 0.834, 0.0007, 0.5403], ["Ga", 0.6656, 0.1671, 0.5404], ["Ga", 0.8332, 0.5009, 0.5408], ["Ga", 0.9985, 0.8333, 0.5406], ["Ga", 0.9997, 0.3348, 0.5405], ["N", 0.0, 0.5, 0.5268], ["N", 0.1667, 0.8333, 0.5268], ["N", 0.0, 0.0, 0.5268], ["N", 0.1667, 0.3333, 0.5268], ["N", 0.3333, 0.6667, 0.5268], ["N", 0.3333, 0.1667, 0.5268], ["N", 0.5, 0.5, 0.5268], ["N", 0.6667, 0.8333, 0.5268], ["N", 0.5, 0.0, 0.5268], ["N", 0.6667, 0.3333, 0.5268], ["N", 0.8333, 0.6667, 0.5268], ["N", 0.8333, 0.1667, 0.5268], ["Ga", 0.0, 0.5, 0.4853], ["Ga", 0.1667, 0.8333, 0.4853], ["Ga", 0.0, 0.0, 0.4853], ["Ga", 0.1667, 0.3333, 0.4853], ["Ga", 0.3333, 0.6667, 0.4853], ["Ga", 0.3333, 0.1667, 0.4853], ["Ga", 0.5, 0.5, 0.4853], ["Ga", 0.6667, 0.8333, 0.4853], ["Ga", 0.5, 0.0, 0.4853], ["Ga", 0.6667, 0.3333, 0.4853], ["Ga", 0.8333, 0.6667, 0.4853], ["Ga", 0.8333, 0.1667, 0.4853], ["N", 0.1667, 0.6667, 0.4717], ["N", 0.3333, 1.0, 0.4717], ["N", 0.1667, 0.1667, 0.4717], ["N", 0.3333, 0.5, 0.4717], ["N", 0.5, 0.8333, 0.4717], ["N", 0.5, 0.3333, 0.4717], ["N", 0.6667, 0.6667, 0.4717], ["N", 0.8333, 1.0, 0.4717], ["N", 0.6667, 0.1667, 0.4717], ["N", 0.8333, 0.5, 0.4717], ["N", 0.0, 0.8333, 0.4717], ["N", 1.0, 0.3333, 0.4717], ["Ga", 0.1667, 0.6667, 0.4301], ["Ga", 0.3333, 1.0, 0.4301], ["Ga", 0.1667, 0.1667, 0.4301], ["Ga", 0.3333, 0.5, 0.4301], ["Ga", 0.5, 0.8333, 0.4301], ["Ga", 0.5, 0.3333, 0.4301], ["Ga", 0.6667, 0.6667, 0.4301], ["Ga", 0.8333, 1.0, 0.4301], ["Ga", 0.6667, 0.1667, 0.4301], ["Ga", 0.8333, 0.5, 0.4301], ["Ga", 0.0, 0.8333, 0.4301], ["Ga", 1.0, 0.3333, 0.4301], ["N", 0.0, 0.5, 0.4166], ["N", 0.1667, 0.8333, 0.4166], ["N", 0.0, 0.0, 0.4166], ["N", 0.1667, 0.3333, 0.4166], ["N", 0.3333, 0.6667, 0.4166], ["N", 0.3333, 0.1667, 0.4166], ["N", 0.5, 0.5, 0.4166], ["N", 0.6667, 0.8333, 0.4166], ["N", 0.5, 0.0, 0.4166], ["N", 0.6667, 0.3333, 0.4166], ["N", 0.8333, 0.6667, 0.4166], ["N", 0.8333, 0.1667, 0.4166], ["Ga", 0.0, 0.5, 0.375], ["Ga", 0.1667, 0.8333, 0.375], ["Ga", 0.0, 0.0, 0.375], ["Ga", 0.1667, 0.3333, 0.375], ["Ga", 0.3333, 0.6667, 0.375], ["Ga", 0.3333, 0.1667, 0.375], ["Ga", 0.5, 0.5, 0.375], ["Ga", 0.6667, 0.8333, 0.375], ["Ga", 0.5, 0.0, 0.375], ["Ga", 0.6667, 0.3333, 0.375], ["Ga", 0.8333, 0.6667, 0.375], ["Ga", 0.8333, 0.1667, 0.375], ["N", 0.1667, 0.6667, 0.3614], ["N", 0.3333, 1.0, 0.3614], ["N", 0.1667, 0.1667, 0.3614], ["N", 0.3333, 0.5, 0.3614], ["N", 0.5, 0.8333, 0.3614], ["N", 0.5, 0.3333, 0.3614], ["N", 0.6667, 0.6667, 0.3614], ["N", 0.8333, 1.0, 0.3614], ["N", 0.6667, 0.1667, 0.3614], ["N", 0.8333, 0.5, 0.3614], ["N", 0.0, 0.8333, 0.3614], ["N", 1.0, 0.3333, 0.3614], ["H", 0.3333, 1.0, 0.3398], ["H", 0.1667, 0.1667, 0.3398], ["H", 0.3333, 0.5, 0.3398], ["H", 0.5, 0.8333, 0.3398], ["H", 0.6667, 0.6667, 0.3398], ["H", 0.6667, 0.1667, 0.3398], ["H", 0.8333, 0.5, 0.3398], ["H", 0.0, 0.8333, 0.3398], ["H", 1.0, 0.3333, 0.3398], ["Ga", 0.9989, 0.4979, 0.9985], ["Ga", 0.1711, 0.8316, 0.9999], ["Ga", 0.0031, 0.9968, 0.9998], ["Ga", 0.1682, 0.332, 0.9992], ["Ga", 0.3329, 0.6614, 0.0009], ["Ga", 0.3384, 0.1646, 0.002], ["Ga", 0.4974, 0.4954, 0.0015], ["Ga", 0.669, 0.8266, 0.0027], ["Ga", 0.503, 0.9956, 0.9987], ["Ga", 0.669, 0.3304, 0.0009], ["Ga", 0.8338, 0.6607, 0.001], ["Ga", 0.8295, 0.1595, 1.0], ["N", 0.165, 0.663, 0.0135], ["N", 0.338, 0.9965, 0.0141], ["N", 0.1687, 0.1656, 0.0133], ["N", 0.3315, 0.4956, 0.0144], ["N", 0.5016, 0.8294, 0.0139], ["N", 0.5023, 0.3315, 0.0142], ["N", 0.6671, 0.6602, 0.0148], ["N", 0.8377, 0.9959, 0.014], ["N", 0.6647, 0.1611, 0.0139], ["N", 0.835, 0.497, 0.0146], ["N", 0.002, 0.8295, 0.013], ["N", 0.9984, 0.3288, 0.0119], ["Ga", 0.1658, 0.666, 0.0548], ["Ga", 0.3344, 0.9991, 0.0552], ["Ga", 0.1668, 0.1669, 0.0549], ["Ga", 0.3329, 0.4994, 0.0553], ["Ga", 0.4999, 0.8333, 0.0551], ["Ga", 0.5008, 0.3333, 0.0554], ["Ga", 0.6669, 0.6656, 0.0557], ["Ga", 0.8345, 1.0, 0.0552], ["Ga", 0.6659, 0.1655, 0.055], ["Ga", 0.834, 0.4997, 0.0553], ["Ga", 0.0004, 0.8329, 0.0548], ["Ga", 0.9998, 0.3331, 0.0542], ["N", 0.0, 0.5, 0.0687], ["N", 0.1667, 0.8333, 0.0687], ["N", 0.0, 0.0, 0.0687], ["N", 0.1667, 0.3333, 0.0687], ["N", 0.3333, 0.6667, 0.0687], ["N", 0.3333, 0.1667, 0.0687], ["N", 0.5, 0.5, 0.0687], ["N", 0.6667, 0.8333, 0.0687], ["N", 0.5, 0.0, 0.0687], ["N", 0.6667, 0.3333, 0.0687], ["N", 0.8333, 0.6667, 0.0687], ["N", 0.8333, 0.1667, 0.0687], ["Ga", 0.0, 0.5, 0.1102], ["Ga", 0.1667, 0.8333, 0.1102], ["Ga", 0.0, 0.0, 0.1102], ["Ga", 0.1667, 0.3333, 0.1102], ["Ga", 0.3333, 0.6667, 0.1102], ["Ga", 0.3333, 0.1667, 0.1102], ["Ga", 0.5, 0.5, 0.1102], ["Ga", 0.6667, 0.8333, 0.1102], ["Ga", 0.5, 0.0, 0.1102], ["Ga", 0.6667, 0.3333, 0.1102], ["Ga", 0.8333, 0.6667, 0.1102], ["Ga", 0.8333, 0.1667, 0.1102], ["N", 0.1667, 0.6667, 0.1238], ["N", 0.3333, 1.0, 0.1238], ["N", 0.1667, 0.1667, 0.1238], ["N", 0.3333, 0.5, 0.1238], ["N", 0.5, 0.8333, 0.1238], ["N", 0.5, 0.3333, 0.1238], ["N", 0.6667, 0.6667, 0.1238], ["N", 0.8333, 1.0, 0.1238], ["N", 0.6667, 0.1667, 0.1238], ["N", 0.8333, 0.5, 0.1238], ["N", 0.0, 0.8333, 0.1238], ["N", 1.0, 0.3333, 0.1238], ["Ga", 0.1667, 0.6667, 0.1654], ["Ga", 0.3333, 1.0, 0.1654], ["Ga", 0.1667, 0.1667, 0.1654], ["Ga", 0.3333, 0.5, 0.1654], ["Ga", 0.5, 0.8333, 0.1654], ["Ga", 0.5, 0.3333, 0.1654], ["Ga", 0.6667, 0.6667, 0.1654], ["Ga", 0.8333, 1.0, 0.1654], ["Ga", 0.6667, 0.1667, 0.1654], ["Ga", 0.8333, 0.5, 0.1654], ["Ga", 0.0, 0.8333, 0.1654], ["Ga", 1.0, 0.3333, 0.1654], ["N", 0.0, 0.5, 0.179], ["N", 0.1667, 0.8333, 0.179], ["N", 0.0, 0.0, 0.179], ["N", 0.1667, 0.3333, 0.179], ["N", 0.3333, 0.6667, 0.179], ["N", 0.3333, 0.1667, 0.179], ["N", 0.5, 0.5, 0.179], ["N", 0.6667, 0.8333, 0.179], ["N", 0.5, 0.0, 0.179], ["N", 0.6667, 0.3333, 0.179], ["N", 0.8333, 0.6667, 0.179], ["N", 0.8333, 0.1667, 0.179], ["Ga", 0.0, 0.5, 0.2205], ["Ga", 0.1667, 0.8333, 0.2205], ["Ga", 0.0, 0.0, 0.2205], ["Ga", 0.1667, 0.3333, 0.2205], ["Ga", 0.3333, 0.6667, 0.2205], ["Ga", 0.3333, 0.1667, 0.2205], ["Ga", 0.5, 0.5, 0.2205], ["Ga", 0.6667, 0.8333, 0.2205], ["Ga", 0.5, 0.0, 0.2205], ["Ga", 0.6667, 0.3333, 0.2205], ["Ga", 0.8333, 0.6667, 0.2205], ["Ga", 0.8333, 0.1667, 0.2205], ["N", 0.1667, 0.6667, 0.2341], ["N", 0.3333, 1.0, 0.2341], ["N", 0.1667, 0.1667, 0.2341], ["N", 0.3333, 0.5, 0.2341], ["N", 0.5, 0.8333, 0.2341], ["N", 0.5, 0.3333, 0.2341], ["N", 0.6667, 0.6667, 0.2341], ["N", 0.8333, 1.0, 0.2341], ["N", 0.6667, 0.1667, 0.2341], ["N", 0.8333, 0.5, 0.2341], ["N", 0.0, 0.8333, 0.2341], ["N", 1.0, 0.3333, 0.2341], ["H", 0.3333, 1.0, 0.2557], ["H", 0.1667, 0.1667, 0.2557], ["H", 0.3333, 0.5, 0.2557], ["H", 0.5, 0.8333, 0.2557], ["H", 0.6667, 0.6667, 0.2557], ["H", 0.6667, 0.1667, 0.2557], ["H", 0.8333, 0.5, 0.2557], ["H", 0.0, 0.8333, 0.2557], ["H", 1.0, 0.3333, 0.2557], ["O", 0.0186, 0.1139, 0.7609], ["O", 0.8251, 0.3028, 0.9133], ["Ta", 0.9776, 0.562, 0.6735], ["O", 0.7623, 0.4712, 0.8438], ["Ta", 0.3019, 0.3517, 0.6564], ["O", 0.9249, 0.6016, 0.9075], ["Ta", 0.6635, 0.9423, 0.9408], ["O", 0.2346, 0.1851, 0.7334], ["O", 0.3059, 0.6504, 0.8041], ["Hf", 0.3241, 0.7922, 0.9375], ["Ta", 0.0801, 0.7436, 0.8901], ["Ta", 0.67, 0.0154, 0.6515], ["O", 0.9783, 0.5007, 0.96], ["O", 0.3174, 0.2148, 0.6354], ["O", 0.734, 0.1558, 0.8612], ["O", 0.4982, 0.0024, 0.6366], ["O", 0.9668, 0.835, 0.8759], ["Hf", 0.8391, 0.4757, 0.7987], ["O", 0.3338, 0.5264, 0.6801], ["O", 0.1374, 0.7285, 0.8534], ["O", 0.1808, 0.343, 0.9599], ["O", 0.745, 0.9957, 0.8116], ["O", 0.7714, 0.9477, 0.6783], ["O", 0.0374, 0.9948, 0.9607], ["Ta", 0.2063, 0.1963, 0.7727], ["O", 0.9716, 0.5125, 0.6359], ["O", 0.1847, 0.3749, 0.6321], ["O", 0.6719, 0.8053, 0.963], ["O", 0.7817, 0.4913, 0.6813], ["O", 0.5538, 0.6883, 0.7873], ["O", 0.3892, 0.516, 0.9059], ["O", 0.3842, 0.1968, 0.7768], ["O", 0.1954, 0.682, 0.907], ["O", 0.5357, 0.5468, 0.8558], ["Hf", 0.8814, 0.1894, 0.8891], ["O", 0.6865, 0.6791, 0.682], ["O", 0.4597, 0.2436, 0.8349], ["Hf", 0.1165, 0.8688, 0.7112], ["O", 0.616, 0.0567, 0.6896], ["O", 0.8085, 0.1663, 0.6334], ["O", 0.8871, 0.8582, 0.8171], ["O", 0.6853, 0.8244, 0.8622], ["O", 0.9594, 0.0953, 0.8614], ["O", 0.1128, 0.3581, 0.732], ["Ta", 0.5173, 0.6821, 0.8824], ["O", 0.345, 0.7296, 0.6324], ["O", 0.9801, 0.4273, 0.6975], ["Ta", 0.8714, 0.8411, 0.6668], ["O", 0.8769, 0.8099, 0.7658], ["O", 0.7808, 0.0954, 0.9636], ["O", 0.489, 0.5004, 0.6339], ["O", 0.1407, 0.904, 0.7535], ["O", 0.1483, 0.0546, 0.8024], ["O", 0.1815, 0.865, 0.6322], ["O", 0.6595, 0.4599, 0.9195], ["O", 0.4922, 0.4997, 0.9624], ["O", 0.4907, 0.4196, 0.6835], ["Ta", 0.1959, 0.0293, 0.9411], ["O", 0.9256, 0.4505, 0.7624], ["O", 0.3139, 0.6548, 0.9626], ["Ta", 0.4008, 0.095, 0.8061], ["O", 0.084, 0.3292, 0.9009], ["O", 0.6518, 0.8632, 0.6314], ["Ta", 0.3003, 0.8427, 0.6553], ["O", 0.2045, 0.8623, 0.9608], ["Ta", 0.0659, 0.181, 0.7183], ["Ta", 0.2325, 0.3571, 0.9223], ["O", 0.3975, 0.718, 0.8617], ["Hf", 0.7394, 0.8549, 0.7833], ["Ta", 0.365, 0.5771, 0.7739], ["O", 0.4492, 0.5485, 0.7384], ["O", 0.9564, 0.9554, 0.6359], ["Ta", 0.4942, 0.5968, 0.7004], ["O", 0.9945, 0.9585, 0.7002], ["O", 0.2903, 0.9413, 0.6896], ["Ta", 0.0403, 0.8568, 0.7875], ["O", 0.8229, 0.299, 0.8124], ["O", 0.5054, 0.9593, 0.9589], ["O", 0.2461, 0.6148, 0.7501], ["O", 0.573, 0.1354, 0.7916], ["O", 0.9895, 0.6749, 0.8002], ["O", 0.2015, 0.9221, 0.909], ["O", 0.539, 0.7852, 0.705], ["Ta", 0.6888, 0.9741, 0.7136], ["O", 0.6924, 0.3326, 0.9631], ["O", 0.676, 0.9331, 0.7528], ["Ta", 0.6488, 0.4962, 0.6569], ["Ta", 0.0605, 0.5061, 0.7344], ["O", 0.9821, 0.7539, 0.6765], ["Ta", 0.8758, 0.9063, 0.855], ["Ta", 0.5914, 0.4388, 0.8342], ["O", 0.2291, 0.1884, 0.9166], ["Ta", 0.8246, 0.4402, 0.9351], ["O", 0.7928, 0.017, 0.9108], ["O", 0.7923, 0.6702, 0.6358], ["O", 0.1787, 0.6784, 0.6746], ["O", 0.6449, 0.3621, 0.6328], ["O", 0.2558, 0.9015, 0.8045], ["O", 0.4788, 0.9882, 0.8342], ["Hf", 0.3125, 0.7854, 0.8319], ["O", 0.2767, 0.387, 0.7852], ["O", 0.0486, 0.664, 0.7209], ["O", 0.664, 0.7182, 0.9111], ["O", 0.1595, 0.2362, 0.6827], ["Ta", 0.6851, 0.1154, 0.8232], ["O", 0.8113, 0.6416, 0.9617], ["O", 0.5002, 0.8226, 0.9143], ["Ta", 0.6512, 0.5958, 0.9399], ["O", 0.3456, 0.1482, 0.9631], ["O", 0.6536, 0.4748, 0.7966], ["O", 0.8723, 0.1254, 0.717]]}, "structure_after_r2scan": {"lattice_angstrom": [[9.567, 5.524, 0.0], [-9.567, 5.524, 0.0], [0.0, 0.0, 47.114]], "sites_fractional": [["Ga", 0.9975, 0.5008, 0.5966], ["Ga", 0.1667, 0.8342, 0.5934], ["Ga", 0.9954, 0.9941, 0.5973], ["Ga", 0.1673, 0.3361, 0.5943], ["Ga", 0.3348, 0.6695, 0.5951], ["Ga", 0.3324, 0.171, 0.5968], ["Ga", 0.4989, 0.5006, 0.5953], ["Ga", 0.6637, 0.8334, 0.593], ["Ga", 0.4995, 0.9996, 0.5953], ["Ga", 0.6632, 0.3335, 0.5938], ["Ga", 0.8304, 0.6659, 0.596], ["Ga", 0.8344, 0.1681, 0.5943], ["N", 0.1643, 0.6651, 0.5819], ["N", 0.3356, 0.0052, 0.5824], ["N", 0.1607, 0.1628, 0.5829], ["N", 0.3347, 0.5037, 0.5813], ["N", 0.4993, 0.8365, 0.5803], ["N", 0.4965, 0.3335, 0.5809], ["N", 0.6659, 0.6673, 0.5816], ["N", 0.8351, 0.0011, 0.5817], ["N", 0.6656, 0.1665, 0.582], ["N", 0.8325, 0.5013, 0.5819], ["N", 0.9977, 0.8311, 0.5822], ["N", 0.9992, 0.3357, 0.5823], ["Ga", 0.1663, 0.6658, 0.5405], ["Ga", 0.3346, 0.0018, 0.5407], ["Ga", 0.1657, 0.1655, 0.5411], ["Ga", 0.3342, 0.5011, 0.5403], ["Ga", 0.4996, 0.8338, 0.5397], ["Ga", 0.499, 0.3332, 0.5402], ["Ga", 0.6665, 0.6661, 0.5403], ["Ga", 0.8344, 0.0003, 0.5404], ["Ga", 0.6661, 0.1663, 0.5404], ["Ga", 0.8338, 0.5008, 0.5406], ["Ga", 0.9991, 0.833, 0.5406], ["Ga", 0.0001, 0.3342, 0.5405], ["N", 0.0, 0.5, 0.5268], ["N", 0.1667, 0.8333, 0.5268], ["N", 0.0, 0.0, 0.5268], ["N", 0.1667, 0.3333, 0.5268], ["N", 0.3333, 0.6667, 0.5268], ["N", 0.3333, 0.1667, 0.5268], ["N", 0.5, 0.5, 0.5268], ["N", 0.6667, 0.8333, 0.5268], ["N", 0.5, 0.0, 0.5268], ["N", 0.6667, 0.3333, 0.5268], ["N", 0.8333, 0.6667, 0.5268], ["N", 0.8333, 0.1667, 0.5268], ["Ga", 0.0, 0.5, 0.4853], ["Ga", 0.1667, 0.8333, 0.4853], ["Ga", 0.0, 0.0, 0.4853], ["Ga", 0.1667, 0.3333, 0.4853], ["Ga", 0.3333, 0.6667, 0.4853], ["Ga", 0.3333, 0.1667, 0.4853], ["Ga", 0.5, 0.5, 0.4853], ["Ga", 0.6667, 0.8333, 0.4853], ["Ga", 0.5, 0.0, 0.4853], ["Ga", 0.6667, 0.3333, 0.4853], ["Ga", 0.8333, 0.6667, 0.4853], ["Ga", 0.8333, 0.1667, 0.4853], ["N", 0.1667, 0.6667, 0.4717], ["N", 0.3333, 1.0, 0.4717], ["N", 0.1667, 0.1667, 0.4717], ["N", 0.3333, 0.5, 0.4717], ["N", 0.5, 0.8333, 0.4717], ["N", 0.5, 0.3333, 0.4717], ["N", 0.6667, 0.6667, 0.4717], ["N", 0.8333, 1.0, 0.4717], ["N", 0.6667, 0.1667, 0.4717], ["N", 0.8333, 0.5, 0.4717], ["N", 0.0, 0.8333, 0.4717], ["N", 1.0, 0.3333, 0.4717], ["Ga", 0.1667, 0.6667, 0.4301], ["Ga", 0.3333, 1.0, 0.4301], ["Ga", 0.1667, 0.1667, 0.4301], ["Ga", 0.3333, 0.5, 0.4301], ["Ga", 0.5, 0.8333, 0.4301], ["Ga", 0.5, 0.3333, 0.4301], ["Ga", 0.6667, 0.6667, 0.4301], ["Ga", 0.8333, 1.0, 0.4301], ["Ga", 0.6667, 0.1667, 0.4301], ["Ga", 0.8333, 0.5, 0.4301], ["Ga", 0.0, 0.8333, 0.4301], ["Ga", 1.0, 0.3333, 0.4301], ["N", 0.0, 0.5, 0.4166], ["N", 0.1667, 0.8333, 0.4166], ["N", 0.0, 0.0, 0.4166], ["N", 0.1667, 0.3333, 0.4166], ["N", 0.3333, 0.6667, 0.4166], ["N", 0.3333, 0.1667, 0.4166], ["N", 0.5, 0.5, 0.4166], ["N", 0.6667, 0.8333, 0.4166], ["N", 0.5, 0.0, 0.4166], ["N", 0.6667, 0.3333, 0.4166], ["N", 0.8333, 0.6667, 0.4166], ["N", 0.8333, 0.1667, 0.4166], ["Ga", 0.0, 0.5, 0.375], ["Ga", 0.1667, 0.8333, 0.375], ["Ga", 0.0, 0.0, 0.375], ["Ga", 0.1667, 0.3333, 0.375], ["Ga", 0.3333, 0.6667, 0.375], ["Ga", 0.3333, 0.1667, 0.375], ["Ga", 0.5, 0.5, 0.375], ["Ga", 0.6667, 0.8333, 0.375], ["Ga", 0.5, 0.0, 0.375], ["Ga", 0.6667, 0.3333, 0.375], ["Ga", 0.8333, 0.6667, 0.375], ["Ga", 0.8333, 0.1667, 0.375], ["N", 0.1667, 0.6667, 0.3614], ["N", 0.3333, 1.0, 0.3614], ["N", 0.1667, 0.1667, 0.3614], ["N", 0.3333, 0.5, 0.3614], ["N", 0.5, 0.8333, 0.3614], ["N", 0.5, 0.3333, 0.3614], ["N", 0.6667, 0.6667, 0.3614], ["N", 0.8333, 1.0, 0.3614], ["N", 0.6667, 0.1667, 0.3614], ["N", 0.8333, 0.5, 0.3614], ["N", 0.0, 0.8333, 0.3614], ["N", 1.0, 0.3333, 0.3614], ["H", 0.3333, 1.0, 0.3398], ["H", 0.1667, 0.1667, 0.3398], ["H", 0.3333, 0.5, 0.3398], ["H", 0.5, 0.8333, 0.3398], ["H", 0.6667, 0.6667, 0.3398], ["H", 0.6667, 0.1667, 0.3398], ["H", 0.8333, 0.5, 0.3398], ["H", 0.0, 0.8333, 0.3398], ["H", 1.0, 0.3333, 0.3398], ["Ga", 0.9985, 0.5006, 0.9977], ["Ga", 0.1705, 0.8339, 0.001], ["Ga", 0.0028, 0.999, 0.9999], ["Ga", 0.1691, 0.3347, 0.9981], ["Ga", 0.3347, 0.6662, 0.9999], ["Ga", 0.3371, 0.1661, 0.0018], ["Ga", 0.4981, 0.4978, 0.0015], ["Ga", 0.6676, 0.8299, 0.0022], ["Ga", 0.503, 0.9995, 0.0013], ["Ga", 0.6691, 0.3334, 0.9998], ["Ga", 0.835, 0.6659, 0.001], ["Ga", 0.8299, 0.1636, 0.9999], ["N", 0.1653, 0.6642, 0.0132], ["N", 0.3366, 0.9998, 0.0148], ["N", 0.1684, 0.1683, 0.013], ["N", 0.332, 0.4985, 0.0136], ["N", 0.502, 0.8312, 0.0147], ["N", 0.5023, 0.3333, 0.0138], ["N", 0.6672, 0.6639, 0.0145], ["N", 0.8368, 0.9985, 0.0136], ["N", 0.667, 0.1677, 0.0144], ["N", 0.835, 0.5003, 0.0139], ["N", 0.0022, 0.8328, 0.0136], ["N", 0.0004, 0.3328, 0.0114], ["Ga", 0.1659, 0.6658, 0.0546], ["Ga", 0.334, 0.9999, 0.0556], ["Ga", 0.1667, 0.1675, 0.0547], ["Ga", 0.3326, 0.4998, 0.0549], ["Ga", 0.4998, 0.8328, 0.0554], ["Ga", 0.5009, 0.3334, 0.0552], ["Ga", 0.6669, 0.6663, 0.0556], ["Ga", 0.8342, 0.0001, 0.055], ["Ga", 0.6666, 0.167, 0.0552], ["Ga", 0.8339, 0.4999, 0.0549], ["Ga", 0.0003, 0.8333, 0.0551], ["Ga", 0.0004, 0.3338, 0.0539], ["N", 0.0, 0.5, 0.0687], ["N", 0.1667, 0.8333, 0.0687], ["N", 0.0, 0.0, 0.0687], ["N", 0.1667, 0.3333, 0.0687], ["N", 0.3333, 0.6667, 0.0687], ["N", 0.3333, 0.1667, 0.0687], ["N", 0.5, 0.5, 0.0687], ["N", 0.6667, 0.8333, 0.0687], ["N", 0.5, 0.0, 0.0687], ["N", 0.6667, 0.3333, 0.0687], ["N", 0.8333, 0.6667, 0.0687], ["N", 0.8333, 0.1667, 0.0687], ["Ga", 0.0, 0.5, 0.1102], ["Ga", 0.1667, 0.8333, 0.1102], ["Ga", 0.0, 0.0, 0.1102], ["Ga", 0.1667, 0.3333, 0.1102], ["Ga", 0.3333, 0.6667, 0.1102], ["Ga", 0.3333, 0.1667, 0.1102], ["Ga", 0.5, 0.5, 0.1102], ["Ga", 0.6667, 0.8333, 0.1102], ["Ga", 0.5, 0.0, 0.1102], ["Ga", 0.6667, 0.3333, 0.1102], ["Ga", 0.8333, 0.6667, 0.1102], ["Ga", 0.8333, 0.1667, 0.1102], ["N", 0.1667, 0.6667, 0.1238], ["N", 0.3333, 1.0, 0.1238], ["N", 0.1667, 0.1667, 0.1238], ["N", 0.3333, 0.5, 0.1238], ["N", 0.5, 0.8333, 0.1238], ["N", 0.5, 0.3333, 0.1238], ["N", 0.6667, 0.6667, 0.1238], ["N", 0.8333, 1.0, 0.1238], ["N", 0.6667, 0.1667, 0.1238], ["N", 0.8333, 0.5, 0.1238], ["N", 0.0, 0.8333, 0.1238], ["N", 1.0, 0.3333, 0.1238], ["Ga", 0.1667, 0.6667, 0.1654], ["Ga", 0.3333, 1.0, 0.1654], ["Ga", 0.1667, 0.1667, 0.1654], ["Ga", 0.3333, 0.5, 0.1654], ["Ga", 0.5, 0.8333, 0.1654], ["Ga", 0.5, 0.3333, 0.1654], ["Ga", 0.6667, 0.6667, 0.1654], ["Ga", 0.8333, 1.0, 0.1654], ["Ga", 0.6667, 0.1667, 0.1654], ["Ga", 0.8333, 0.5, 0.1654], ["Ga", 0.0, 0.8333, 0.1654], ["Ga", 1.0, 0.3333, 0.1654], ["N", 0.0, 0.5, 0.179], ["N", 0.1667, 0.8333, 0.179], ["N", 0.0, 0.0, 0.179], ["N", 0.1667, 0.3333, 0.179], ["N", 0.3333, 0.6667, 0.179], ["N", 0.3333, 0.1667, 0.179], ["N", 0.5, 0.5, 0.179], ["N", 0.6667, 0.8333, 0.179], ["N", 0.5, 0.0, 0.179], ["N", 0.6667, 0.3333, 0.179], ["N", 0.8333, 0.6667, 0.179], ["N", 0.8333, 0.1667, 0.179], ["Ga", 0.0, 0.5, 0.2205], ["Ga", 0.1667, 0.8333, 0.2205], ["Ga", 0.0, 0.0, 0.2205], ["Ga", 0.1667, 0.3333, 0.2205], ["Ga", 0.3333, 0.6667, 0.2205], ["Ga", 0.3333, 0.1667, 0.2205], ["Ga", 0.5, 0.5, 0.2205], ["Ga", 0.6667, 0.8333, 0.2205], ["Ga", 0.5, 0.0, 0.2205], ["Ga", 0.6667, 0.3333, 0.2205], ["Ga", 0.8333, 0.6667, 0.2205], ["Ga", 0.8333, 0.1667, 0.2205], ["N", 0.1667, 0.6667, 0.2341], ["N", 0.3333, 1.0, 0.2341], ["N", 0.1667, 0.1667, 0.2341], ["N", 0.3333, 0.5, 0.2341], ["N", 0.5, 0.8333, 0.2341], ["N", 0.5, 0.3333, 0.2341], ["N", 0.6667, 0.6667, 0.2341], ["N", 0.8333, 1.0, 0.2341], ["N", 0.6667, 0.1667, 0.2341], ["N", 0.8333, 0.5, 0.2341], ["N", 0.0, 0.8333, 0.2341], ["N", 1.0, 0.3333, 0.2341], ["H", 0.3333, 1.0, 0.2557], ["H", 0.1667, 0.1667, 0.2557], ["H", 0.3333, 0.5, 0.2557], ["H", 0.5, 0.8333, 0.2557], ["H", 0.6667, 0.6667, 0.2557], ["H", 0.6667, 0.1667, 0.2557], ["H", 0.8333, 0.5, 0.2557], ["H", 0.0, 0.8333, 0.2557], ["H", 1.0, 0.3333, 0.2557], ["O", 0.0567, 0.0849, 0.7598], ["O", 0.8164, 0.3043, 0.9111], ["Ta", 0.9896, 0.5409, 0.6737], ["O", 0.7512, 0.4004, 0.8402], ["Ta", 0.312, 0.3394, 0.6564], ["O", 0.9393, 0.6053, 0.9054], ["Ta", 0.6605, 0.9603, 0.9414], ["O", 0.2632, 0.1584, 0.7283], ["O", 0.3031, 0.5821, 0.8064], ["Hf", 0.3322, 0.8149, 0.9376], ["Ta", 0.1022, 0.7399, 0.8891], ["Ta", 0.6796, 0.0025, 0.6524], ["O", 0.9734, 0.502, 0.9589], ["O", 0.3271, 0.2036, 0.6349], ["O", 0.718, 0.1283, 0.8608], ["O", 0.5082, 0.9929, 0.6372], ["O", 0.0061, 0.8478, 0.872], ["Hf", 0.8371, 0.4186, 0.7968], ["O", 0.3483, 0.5119, 0.6812], ["O", 0.1617, 0.7115, 0.8531], ["O", 0.1876, 0.344, 0.9586], ["O", 0.7611, 0.9589, 0.8143], ["O", 0.78, 0.9269, 0.6782], ["O", 0.0319, 0.9921, 0.9608], ["Ta", 0.247, 0.1521, 0.7682], ["O", 0.9807, 0.4987, 0.6355], ["O", 0.1957, 0.365, 0.6323], ["O", 0.6658, 0.8132, 0.9619], ["O", 0.7921, 0.4686, 0.6807], ["O", 0.5614, 0.6634, 0.7859], ["O", 0.3884, 0.4799, 0.9005], ["O", 0.4075, 0.1169, 0.7692], ["O", 0.213, 0.681, 0.9075], ["O", 0.5369, 0.4918, 0.8498], ["Hf", 0.8763, 0.1843, 0.8889], ["O", 0.7011, 0.6601, 0.6824], ["O", 0.4285, 0.1857, 0.8318], ["Hf", 0.1278, 0.8427, 0.7109], ["O", 0.6271, 0.0345, 0.6914], ["O", 0.8153, 0.1532, 0.6339], ["O", 0.9303, 0.8591, 0.814], ["O", 0.7146, 0.764, 0.8588], ["O", 0.9465, 0.0806, 0.8618], ["O", 0.1273, 0.3294, 0.7314], ["Ta", 0.5312, 0.6266, 0.8757], ["O", 0.3541, 0.7186, 0.6321], ["O", 0.998, 0.4054, 0.6964], ["Ta", 0.8831, 0.8237, 0.667], ["O", 0.8818, 0.7706, 0.7655], ["O", 0.785, 0.1176, 0.963], ["O", 0.5011, 0.4906, 0.6342], ["O", 0.1462, 0.884, 0.7526], ["O", 0.1954, 0.0233, 0.8012], ["O", 0.1909, 0.8567, 0.6322], ["O", 0.6766, 0.4932, 0.9182], ["O", 0.5009, 0.5046, 0.9623], ["O", 0.5026, 0.3998, 0.6829], ["Ta", 0.1894, 0.0229, 0.9414], ["O", 0.9297, 0.4068, 0.7599], ["O", 0.3297, 0.6744, 0.9617], ["Ta", 0.4011, 0.0428, 0.8048], ["O", 0.078, 0.3251, 0.8998], ["O", 0.6549, 0.8509, 0.6315], ["Ta", 0.3101, 0.8326, 0.6547], ["O", 0.1986, 0.8639, 0.9621], ["Ta", 0.0853, 0.1536, 0.7182], ["Ta", 0.2263, 0.3444, 0.9204], ["O", 0.4313, 0.6991, 0.86], ["Hf", 0.7526, 0.8263, 0.7833], ["Ta", 0.3756, 0.5323, 0.7744], ["O", 0.4626, 0.5122, 0.7384], ["O", 0.9621, 0.9403, 0.6359], ["Ta", 0.5086, 0.5735, 0.7015], ["O", 0.0084, 0.9377, 0.6997], ["O", 0.3032, 0.9245, 0.6899], ["Ta", 0.0473, 0.8148, 0.7874], ["O", 0.8745, 0.2701, 0.8128], ["O", 0.5052, 0.9732, 0.9629], ["O", 0.2588, 0.5777, 0.7516], ["O", 0.6171, 0.1709, 0.8002], ["O", 0.9793, 0.625, 0.7977], ["O", 0.2148, 0.916, 0.9103], ["O", 0.5604, 0.7628, 0.7086], ["Ta", 0.7052, 0.9544, 0.7148], ["O", 0.6887, 0.3458, 0.9614], ["O", 0.7022, 0.9222, 0.7546], ["Ta", 0.6614, 0.4803, 0.6568], ["Ta", 0.0744, 0.476, 0.7341], ["O", 0.9893, 0.7301, 0.6771], ["Ta", 0.8981, 0.9002, 0.8519], ["Ta", 0.5835, 0.3743, 0.8291], ["O", 0.2096, 0.1705, 0.9147], ["Ta", 0.8234, 0.4452, 0.9333], ["O", 0.8004, 0.0235, 0.9126], ["O", 0.8023, 0.6566, 0.6356], ["O", 0.1886, 0.6653, 0.6736], ["O", 0.653, 0.3473, 0.632], ["O", 0.2555, 0.8405, 0.8013], ["O", 0.491, 0.9406, 0.8237], ["Hf", 0.3218, 0.7391, 0.8296], ["O", 0.3168, 0.3398, 0.7825], ["O", 0.0662, 0.6387, 0.7216], ["O", 0.627, 0.7155, 0.9101], ["O", 0.1704, 0.2185, 0.6819], ["Ta", 0.7151, 0.0993, 0.8227], ["O", 0.818, 0.6653, 0.9617], ["O", 0.5103, 0.8932, 0.915], ["Ta", 0.6556, 0.6179, 0.9408], ["O", 0.3369, 0.15, 0.9625], ["O", 0.6567, 0.4353, 0.7932], ["O", 0.8915, 0.0995, 0.7172]]}, "definitions": "The barrier for holes is the channel's valence edge less the insulator's, and that for electrons is the insulator's conduction edge less the channel's. By our own rule, the glass's valence edge passes over one filled level for every 20 anions, which in oxides usually puts it 0.2 to 0.7 eV under the highest, and with nitrogen can put it further. Its conduction edge passes over up to as many empty levels that are spread over fewer than ten atoms.", "run_times": ["r²SCAN and HSE06 on the channel's crystal (4 atoms): 11 s on 16 vCPUs (Intel Xeon).", "melt, quench and vibrations of the glass with PET-MAD, 6 runs (102 atoms): 1,448 to 2,273 s each on 4 vCPUs (AMD EPYC).", "r²SCAN relaxation of the glass in the DFT code, 6 runs (102 atoms): 154 to 651 s each on 16 vCPUs (AMD EPYC, Intel Xeon).", "levels of the glass in the DFT code, once with HSE06 and twice with dielectric-dependent PBE0, 6 runs (102 atoms): 283 to 591 s each on 16 vCPUs (AMD EPYC, Intel Xeon).", "melt and quench of the insulator on the channel with PET-MAD, 10 runs (279 atoms): 979 to 2,187 s each on 16 vCPUs (AMD EPYC, Intel Xeon).", "r²SCAN relaxation of the stack in the DFT code, 10 runs (369 atoms): 374 to 699 s each on 16 vCPUs (AMD EPYC)."]}